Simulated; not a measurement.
{"formula": "Cu2InAlSe4", "space_group": "I-42m", "property": "point defect", "of": {"defect": "Cu on In's site"}, "method": {"name": "r²SCAN supercell at one k-point, searched from several starting structures in PBEsol, corrected for its size, and set against HSE06's band edges", "program": "VASP 6.6.1, with our DFT code for the band edges and the permittivity, and pydefect 0.10.1 for the correction"}, "notes": ["Charges from +2 to −4 were calculated, in a supercell of 48 atoms whose images lie 10.6 Å apart. There, at one mean-value k-point, away from Γ, VASP relaxed 23 defect structures with PBEsol, and then, with r²SCAN, the best at each charge that the defect held. A relaxation stops, often at its first step in the second functional, once it is predicted to gain under 4 meV more in the first or 8 meV in the second, and that gain is counted. One that runs out of steps may have up to 50 meV left. The size correction (after Kumagai and Oba) uses a static permittivity of 9.9 to 10.8 by axis, from our DFT code's perturbation theory with r²SCAN. That functional gives this crystal a direct gap of only 0.43 eV, so the permittivity is a rough one, from a coarse k-mesh that avoids the points of high symmetry.", "Where Cu has a partly filled d or f shell, its levels are less sure, since r²SCAN misplaces such a shell.", "Each charge's spin was chosen at a k-point that splits degenerate levels, and in PBEsol unless another came close there, so a higher one may be the true one. Only the nearest neighbours are listed, so longer bonds may be left out.", "The remaining notes are on the crystal's structure and ground state.", "r²SCAN puts Cu's and Ag's filled d levels too high, so such a compound's gap is typically 0.6 to 1.1 eV too narrow, and can close."], "caution": "Some of these results are doubtful; see the notes after them.", "structure": {"cell": {"a": 5.694, "c": 11.354}, "sites": [["Cu", "4d", 0, 0.5, 0.25], ["In", "2a", 0, 0, 0], ["Al", "2b", 0, 0, 0.5], ["Se", "8i", 0.2341, 0.2341, 0.3673]], "relaxed_in": "r²SCAN", "starting_structure": "a calculated one from the Alexandria database"}, "values": {"host_band_gap_eV": 1.18, "stable_charges": null, "transition_levels": [{"charges": "0/-2", "above_valence_band_eV": null, "below_conduction_band_eV": null}], "formation_energy_with_fermi_level_at_valence_band_top_eV": {"0": 0.73, "-2": 2.12}, "formation_energy_with_fermi_level_in_mid_gap_eV": null, "growth_for_these_energies": {"favours_the_defect": "most", "chemical_potentials_from_elements_at_0_K_eV": {"Cu": -0.04, "In": -1.37}, "in_equilibrium_with": ["the phases into which the crystal would decompose, in its place", "solid CuInSe₂ from the Materials Project", "solid Cu₂InSe₃ from OQMD"]}, "opposite_growth": {"chemical_potentials_from_elements_at_0_K_eV": {"Cu": 0.0, "In": -0.49}, "in_equilibrium_with": ["the phases into which the crystal would decompose, in its place", "solid CuInSe₂ from the Materials Project", "solid InSe from the Materials Project"], "adds_to_formation_energy_eV": 0.83}, "unpaired_electrons": {"0": 2, "-2": 0}}, "ground_state": {"method": "r²SCAN", "program": "our DFT code", "energy_above_hull_meV_per_atom": 5, "magnetic_order": "none"}, "notes_on_the_results": {"notes": ["Aligned by the mean electrostatic potential, HSE06's valence-band top lies 0.65 eV below r²SCAN's, and its conduction-band bottom 0.10 eV above r²SCAN's, whose gap is 0.44 eV with the supercell's settings. Unless it is said below, a deep level stays put while those edges move, so its depth changes by that edge's shift.", "At a charge of 0 the hole has a wide orbital made of the band's own states, so that hole's energy is counted from the valence-band top, and moves with it from r²SCAN to HSE06. It isn't clear whether one of its orbitals shifts with a band edge from r²SCAN to HSE06, which leaves its acceptor level (between 0.15 and 0.69 eV above the valence-band top) and its formation energy unsettled.", "At a charge of −2, it has 4 Se at 2.45 Å, where In had 4 Se at 2.62 Å. At a charge of 0, with two unpaired electrons, it has 4 Se at 2.44 Å, where In had 4 Se at 2.62 Å.", "These energies put the crystal 5 meV per atom above its competing phases of other formulas, which is within the functional's error, so it is taken as level with them, which narrows the chemical potentials' range or fixes them.", "At a charge of −1 the defect can capture an electron from the conduction-band bottom, which frees 0.59 eV. Its luminescence isn't settled, since its level (−1/−2) turns on whether one of its orbitals moves with a band edge, which is in doubt, so these numbers are only for information. The atoms then move, by 0.6 amu^½ Å in mass-weighted distance, and give 0.06 eV to phonons, so the emission peaks at 0.53 eV. Of that relaxation, 0.05 eV is the correction for the cell's size, mostly for the ions' polarisation beyond it. The motion and its forces are only those within the cell. They relax too little within the cell for the phonons' energy to be told from noise, but by a classical estimate the band is 0.13 eV wide at half its height at 300 K. As it came, that energy is 29 meV, for a Huang–Rhys factor of 2.2, which is only for information. The two states' parabolas cross 1.1 eV up, which is the classical barrier to capture without light. Any error in HSE06's gap passes into these energies. This capture is at the level (−1/−2), 0.59 eV above the valence-band top and 0.59 eV below the conduction-band bottom. That isn't among the levels above, since the state at a charge of −1 misses being stable by 0.11 eV where it comes nearest. In that state, with one unpaired electron and 32% of the atoms' spin on four Cu, it has 4 Se at 2.43 to 2.46 Å, where In had 4 Se at 2.62 Å.", "A separate search, for the crystal's doping limits, found this defect lower, with a formation energy at the valence-band top of 0.89 eV at a charge of −1. So which charges are stable isn't settled, nor is any level or energy that this undercuts.", "These numbers aren't settled, and are only for information. The charges that came out stable are 0 and −2. With the Fermi level at the valence-band top, the formation energy came out at 1.53 eV at a charge of −1. Counted from the valence-band top, the runs put the level (0/−2) at 0.69 eV. In mid-gap the formation energy came out at 0.73 eV.", "With the Fermi level at the valence-band top, the formation energy is 1.05 eV at a charge of +1. By these runs that charge is never stable, and in a larger cell the defect may not keep it.", "With the Fermi level less than 0.12 eV below the conduction-band bottom its energy is below zero, so it would form until it had pushed the Fermi level back.", "Another form of this crystal is 1 meV per atom lower, so this one may be unstable to a distortion that this supercell can't hold."], "on_the_method": {"known_error": "This sort of defect wasn't checked systematically, but donors' levels deeper than 0.1 eV were 0.4 eV from measured ones on average, and anion vacancies' 0.6 eV; formation energies were 0.5 eV off for Schottky and Frenkel pairs, nearly all in halides, and a like calculation of neutral oxygen vacancies was 0.8 eV off."}}, "run_times": {"this_property": ["Our DFT code, r²SCAN single point (8 atoms, 75 k-points): 9 s on 4 vCPUs (Intel Xeon).", "Our DFT code, HSE06 single point with band energies (8 atoms, 75 k-points, bands at 1 k-point): 45 s on 16 vCPUs (Intel Xeon).", "Our DFT code, r²SCAN single point with band energies (8 atoms, 5×5×5 k-mesh, bands at 4 k-points): 9 s on 4 vCPUs (Intel Xeon).", "Our DFT code, r²SCAN DFPT permittivity and Born charges with their ground state (8 atoms, 75 k-points): 17 min on 4 vCPUs (Intel Xeon).", "Our DFT code, r²SCAN DFPT Γ-point phonons with their ground state (8 atoms, 75 k-points): 16 min on 16 vCPUs (Intel Xeon).", "pydefect, finite-size charge corrections, 26 runs: 2 to 4 s each on 4 vCPUs, summing to 69 s.", "Its runs, timed or not, include those on the perfect crystal, and any on an element, but not those behind its hull of competing phases."]}}